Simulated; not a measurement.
{"material": "amorphous SiO₂/largely crystalline HfO₂ with an oxide layer of 75% Zr and 25% Ga", "family": "dipole layers between amorphous silica and largely crystalline hafnia", "design": {"dopant": "Ga", "codopant": "Zr", "share": 75}, "added_cations_1e14_per_cm2": {"Ga": 1.81, "Zr": 5.44}, "method": "Learned potentials made this structure. NEP89 quenched the two films, and PET-MAD relaxed them, and then, with every mass set to 25 u, melted the middle of the stack at 5000 K, held it at 3200 K for 4.5 ps, cooled it to 1400 K in 9 ps and then to 100 K, and relaxed it. r²SCAN at 500 eV (PAW, Γ point, dipole correction) then relaxed it for up to 12 steps, towards 0.12 eV/Å. Atoms tagged 0 stayed where the potentials put them, and those tagged 2 moved as one body. The undoped stacks' and crystalline oxides' values were calculated beforehand in the DFT code, with the same PAW files. A threshold shift is the vacuum step of a blank, which is the same stack with a layer of HfO₂, less this stack's.", "check_against_measurements": "This method missed its check: for six elements, differences between mean shifts were 0.32 V off, where 0.25 was allowed and predicting no change gives 0.44. That supports a large change's direction, and not its size. The other quantities are unchecked. No measured shift was compared for Ga. No measured shift was compared for Zr.", "limits": "There is no silicon channel, gate metal or fixed charge, and the layer was put at the interface by hand. The potentials have no explicit long-range electrostatics. PET-MAD's energies favour large dipoles more than r²SCAN's do, so it probably exaggerates differences between layers. The slab's free faces can set its gap. The melt's height is fixed by an assumed volume for each oxide, which the added thickness mostly repeats.", "note": "This is one small glass. Its step scatters from glass to glass by 0.6 to 1.2 V, depending on the layer, so only the mean of many is a prediction. A state's shares are as the DFT code divides it among the atoms, and another division would give other shares.", "zero_of_the_shifts": "The blank only adds HfO₂ to HfO₂, which should shift nothing, yet its vacuum step lies 0.26 ± 0.05 V from that of the stack with no layer, for an unknown cause. So the zero of these shifts is unsure by about that much, and those from the blank were mostly more negative than the measured ones. This layer's mean shift is negative from the blank and positive from the stack with no layer, so the calculation doesn't show which way it moves a threshold.", "threshold_shift_of_all_cells_V": {"mean": -0.152, "standard_error": 0.068, "cells": 128, "mean_from_the_stack_with_no_layer": 0.113}, "r2SCAN": {"vacuum_step_hafnia_less_silica_eV": -1.325, "slab_gap_eV": 4.346, "highest_filled_state_shares": {"O": 0.95, "Si": 0.0, "Hf": 0.05, "Zr": 0.0, "Ga": 0.0}, "lowest_empty_state_shares": {"O": 0.38, "Si": 0.01, "Hf": 0.2, "Zr": 0.37, "Ga": 0.05}, "threshold_shift_V": -0.302, "largest_force_left_eV_per_angstrom": 0.07, "dopants": {"Ga": {"effective_coordination_number": 3.82, "oxygen_bond_angstrom": 1.875, "share_of_its_oxygens_on_Si": 0.33, "share_of_its_oxygens_on_Hf": 0.5}, "Zr": {"effective_coordination_number": 4.77, "oxygen_bond_angstrom": 2.058, "share_of_its_oxygens_on_Si": 0.33, "share_of_its_oxygens_on_Hf": 0.58}}, "Si_O_Si_bridges": 42, "oxygens_on_one_Si": 12, "O_O_bonds": 0}, "structure_from_the_learned_potentials": {"cell_angstrom": [10.5, 10.5, 29.0], "elements": "O O O Si O Si Si Si O O O O O O Si O Si Si O O O O O O Si O Si O O Si Si Si O Si O O O Si Si O O O O O O O O Si O O O Si O Si O O O O O O Si O Si O Si O Si O Si O Si O O O O O O O Hf O O O O O O Hf Hf Hf O Hf O Hf O O Hf O O O O O O O O O O Hf O O Hf O O O O Hf O Hf Hf O O O O Hf O Hf O O Hf O O O Hf Hf O O Hf Hf Hf Hf O Hf Hf O O Hf Zr O Ga O Zr O O Ga Zr O O O O O Zr O O O O O Zr Zr O", "tags": "10100011111111100111100011000101010111110011101110101110000000100111000011211211212212221111122212121121122211221111222221211221111121222221222111111111111111111111111", "positions_angstrom": [[3.97, 8.733, 10.725], [4.009, 0.845, 5.716], [9.881, 0.745, 11.719], [4.506, 9.771, 5.831], [3.148, 3.468, 6.183], [2.521, 4.906, 6.78], [3.306, 5.028, 9.753], [9.411, 2.907, 9.185], [3.484, 10.343, 12.91], [10.31, 5.952, 11.742], [7.388, 1.701, 12.194], [0.411, 6.052, 18.368], [1.823, 5.457, 10.231], [0.427, 6.181, 14.329], [1.471, 3.166, 13.369], [4.399, 2.02, 8.076], [7.486, 9.611, 6.022], [4.53, 2.204, 9.677], [5.634, 8.107, 16.586], [0.327, 2.308, 9.811], [7.825, 9.663, 12.082], [7.993, 0.663, 5.881], [10.472, 0.589, 6.266], [8.596, 8.468, 5.608], [6.964, 9.069, 16.47], [6.445, 7.64, 11.208], [9.773, 7.464, 6.164], [3.448, 8.718, 5.12], [9.188, 4.302, 8.293], [0.758, 1.29, 11.041], [3.411, 1.947, 6.778], [10.074, 5.334, 13.214], [0.634, 7.739, 5.274], [8.485, 0.574, 12.531], [2.069, 1.305, 7.437], [1.773, 0.016, 10.835], [2.087, 7.23, 12.221], [7.382, 8.918, 10.729], [1.115, 6.666, 11.054], [4.125, 0.893, 10.515], [2.666, 6.396, 6.072], [0.243, 10.16, 8.661], [8.74, 8.666, 9.862], [3.656, 3.5, 10.152], [5.478, 9.74, 18.468], [9.349, 5.873, 6.091], [6.293, 9.731, 9.789], [3.34, 10.198, 11.293], [0.692, 7.877, 10.085], [8.902, 1.745, 8.159], [1.595, 2.181, 12.119], [9.834, 4.478, 6.805], [4.326, 6.051, 10.517], [7.094, 2.896, 11.133], [8.52, 3.213, 10.47], [1.863, 9.152, 6.96], [10.144, 7.732, 7.741], [6.03, 9.548, 5.249], [9.42, 3.087, 6.0], [0.948, 4.583, 6.954], [9.185, 1.55, 6.559], [3.348, 5.159, 8.137], [5.039, 7.486, 10.356], [7.209, 9.273, 7.585], [2.166, 7.961, 5.846], [2.479, 4.402, 13.415], [10.178, 8.647, 9.09], [6.092, 2.474, 9.956], [1.078, 0.036, 7.321], [4.611, 9.432, 7.429], [5.838, 8.989, 8.383], [5.655, 7.423, 8.772], [8.239, 0.709, 19.831], [2.974, 7.862, 20.073], [1.628, 4.299, 23.828], [3.671, 0.947, 16.02], [5.714, 7.747, 20.138], [4.067, 0.79, 23.878], [9.71, 0.919, 18.511], [8.192, 4.251, 19.687], [1.663, 2.553, 21.871], [8.411, 6.204, 17.962], [1.627, 0.799, 23.824], [6.88, 7.794, 23.829], [0.278, 2.61, 18.312], [5.505, 4.293, 22.355], [0.256, 4.296, 22.352], [8.173, 6.042, 23.452], [0.49, 4.304, 20.202], [6.939, 2.457, 19.673], [5.788, 0.832, 20.295], [1.869, 6.063, 19.77], [8.752, 0.555, 14.137], [4.07, 4.292, 23.879], [5.504, 0.792, 22.356], [9.318, 0.795, 23.88], [7.936, 9.138, 17.854], [1.665, 9.544, 21.87], [9.596, 0.662, 16.48], [9.32, 4.294, 23.878], [0.201, 9.621, 18.39], [8.233, 7.783, 19.987], [9.636, 2.547, 22.062], [2.996, 4.264, 19.98], [3.262, 6.12, 18.216], [8.171, 9.542, 23.454], [9.641, 9.547, 22.065], [4.388, 2.542, 22.065], [6.998, 9.554, 19.783], [4.197, 4.266, 16.336], [6.915, 6.045, 21.869], [9.639, 6.045, 22.059], [0.498, 7.814, 20.197], [4.379, 4.272, 18.526], [2.975, 0.857, 19.745], [9.704, 4.39, 18.35], [8.17, 2.544, 23.455], [4.39, 9.541, 22.062], [6.916, 9.539, 21.871], [6.879, 4.296, 23.825], [1.629, 7.793, 23.822], [4.171, 0.737, 18.128], [1.666, 6.041, 21.866], [9.699, 7.789, 18.55], [9.52, 4.452, 16.351], [4.39, 6.042, 22.062], [0.254, 0.798, 22.355], [3.017, 9.443, 18.069], [0.504, 0.86, 20.215], [5.732, 4.27, 20.159], [1.782, 9.574, 19.738], [1.761, 2.602, 19.75], [9.321, 7.792, 23.875], [6.635, 0.153, 16.142], [0.256, 7.793, 22.35], [5.508, 7.791, 22.355], [2.92, 6.041, 23.451], [2.92, 2.544, 23.454], [4.069, 7.791, 23.879], [7.091, 6.032, 19.652], [2.921, 9.541, 23.453], [6.913, 2.542, 21.872], [6.876, 0.793, 23.825], [4.94, 6.209, 16.011], [7.81, 1.7, 15.847], [1.182, 9.833, 14.69], [2.681, 0.328, 14.482], [2.902, 2.685, 17.924], [9.907, 9.559, 15.383], [6.843, 3.054, 14.812], [7.966, 8.496, 15.312], [3.15, 2.772, 16.053], [2.562, 6.333, 13.915], [8.54, 5.55, 13.704], [10.078, 7.822, 16.47], [8.134, 2.31, 17.829], [1.95, 2.251, 14.681], [6.898, 5.833, 15.592], [8.895, 6.225, 15.786], [5.448, 2.45, 18.262], [4.803, 5.738, 14.013], [6.537, 4.161, 11.932], [10.443, 3.744, 13.359], [3.229, 7.15, 15.539], [4.339, 7.914, 18.58], [6.579, 4.742, 13.811], [5.681, 5.918, 18.133]]}, "structure_after_r2SCAN": {"cell_angstrom": [10.5, 10.5, 29.0], "elements": "O O O Si O Si Si Si O O O O O O Si O Si Si O O O O O O Si O Si O O Si Si Si O Si O O O Si Si O O O O O O O O Si O O O Si O Si O O O O O O Si O Si O Si O Si O Si O Si O O O O O O O Hf O O O O O O Hf Hf Hf O Hf O Hf O O Hf O O O O O O O O O O Hf O O Hf O O O O Hf O Hf Hf O O O O Hf O Hf O O Hf O O O Hf Hf O O Hf Hf Hf Hf O Hf Hf O O Hf Zr O Ga O Zr O O Ga Zr O O O O O Zr O O O O O Zr Zr O", "tags": "10100011111111100111100011000101010111110011101110101110000000100111000011211211212212221111122212121121122211221111222221211221111121222221222111111111111111111111111", "positions_angstrom": [[3.968, 8.754, 10.727], [4.009, 0.845, 5.716], [9.862, 0.765, 11.613], [4.506, 9.771, 5.831], [3.148, 3.468, 6.183], [2.521, 4.906, 6.78], [3.319, 5.03, 9.754], [9.428, 2.911, 9.165], [3.41, 10.364, 12.911], [10.274, 5.978, 11.65], [7.351, 1.695, 12.114], [-0.005, 6.169, 18.234], [1.835, 5.462, 10.228], [0.268, 6.203, 14.27], [1.36, 3.22, 13.285], [4.399, 2.02, 8.076], [7.486, 9.611, 6.022], [4.549, 2.206, 9.669], [5.514, 8.268, 16.319], [0.366, 2.332, 9.734], [7.847, 9.66, 12.06], [7.993, 0.663, 5.881], [10.472, 0.589, 6.266], [8.596, 8.468, 5.608], [6.805, 9.246, 16.229], [6.435, 7.638, 11.214], [9.773, 7.464, 6.164], [3.448, 8.718, 5.12], [9.188, 4.302, 8.293], [0.755, 1.31, 10.972], [3.411, 1.947, 6.778], [9.968, 5.364, 13.107], [0.634, 7.739, 5.274], [8.481, 0.597, 12.452], [2.069, 1.305, 7.437], [1.784, 0.05, 10.782], [2.025, 7.274, 12.213], [7.385, 8.905, 10.722], [1.108, 6.679, 11.017], [4.152, 0.917, 10.544], [2.666, 6.396, 6.072], [0.243, 10.16, 8.661], [8.738, 8.642, 9.85], [3.692, 3.51, 10.155], [5.11, 9.828, 18.238], [9.349, 5.873, 6.091], [6.296, 9.725, 9.789], [3.332, 10.223, 11.29], [0.722, 7.893, 10.044], [8.902, 1.745, 8.159], [1.548, 2.228, 12.052], [9.834, 4.478, 6.805], [4.324, 6.066, 10.512], [7.102, 2.893, 11.052], [8.56, 3.204, 10.465], [1.863, 9.152, 6.96], [10.144, 7.732, 7.741], [6.03, 9.548, 5.249], [9.42, 3.087, 6.0], [0.948, 4.583, 6.954], [9.185, 1.55, 6.559], [3.348, 5.159, 8.137], [5.027, 7.502, 10.355], [7.209, 9.273, 7.585], [2.166, 7.961, 5.846], [2.329, 4.484, 13.327], [10.174, 8.65, 9.082], [6.128, 2.45, 9.863], [1.078, 0.036, 7.321], [4.611, 9.432, 7.429], [5.838, 8.989, 8.383], [5.655, 7.423, 8.772], [7.736, 0.868, 19.694], [2.519, 8.045, 19.886], [1.12, 4.471, 23.659], [3.55, 1.079, 15.987], [5.232, 7.896, 19.951], [3.559, 0.962, 23.709], [9.269, 1.069, 18.398], [7.721, 4.407, 19.546], [1.155, 2.724, 21.702], [8.027, 6.347, 17.821], [1.119, 0.971, 23.655], [6.372, 7.965, 23.66], [-0.138, 2.753, 18.195], [4.996, 4.465, 22.186], [-0.252, 4.467, 22.184], [7.665, 6.214, 23.284], [0.008, 4.459, 20.057], [6.518, 2.644, 19.5], [5.227, 1.003, 20.046], [1.421, 6.207, 19.636], [8.742, 0.662, 14.051], [3.562, 4.464, 23.71], [4.996, 0.963, 22.187], [8.809, 0.966, 23.711], [7.663, 9.351, 17.693], [1.157, 9.715, 21.701], [9.393, 0.93, 16.378], [8.812, 4.466, 23.709], [-0.189, 9.777, 18.185], [7.774, 7.954, 19.826], [9.128, 2.718, 21.894], [2.533, 4.411, 19.862], [2.825, 6.252, 18.15], [7.663, 9.713, 23.285], [9.133, 9.719, 21.896], [3.88, 2.713, 21.896], [6.566, 9.669, 19.597], [3.894, 4.454, 16.216], [6.406, 6.216, 21.7], [9.131, 6.216, 21.89], [0.037, 7.985, 20.042], [3.928, 4.467, 18.388], [2.509, 1.025, 19.683], [9.264, 4.514, 18.222], [7.662, 2.716, 23.286], [3.881, 9.712, 21.893], [6.408, 9.71, 21.702], [6.371, 4.468, 23.656], [1.121, 7.964, 23.653], [3.873, 0.923, 18.196], [1.157, 6.212, 21.697], [9.298, 7.92, 18.397], [9.204, 4.557, 16.215], [3.882, 6.213, 21.893], [-0.255, 0.969, 22.186], [2.625, 9.673, 17.951], [0.022, 0.999, 20.067], [5.262, 4.479, 20.004], [1.343, 9.752, 19.58], [1.33, 2.764, 19.603], [8.813, 7.964, 23.706], [6.497, 0.325, 15.884], [-0.252, 7.965, 22.181], [5.0, 7.963, 22.186], [2.412, 6.213, 23.282], [2.411, 2.715, 23.285], [3.561, 7.963, 23.71], [6.647, 6.204, 19.491], [2.413, 9.712, 23.284], [6.405, 2.714, 21.703], [6.368, 0.964, 23.656], [4.865, 6.371, 15.86], [7.65, 1.88, 15.631], [1.09, 9.936, 14.707], [2.6, 0.409, 14.464], [2.543, 2.837, 17.815], [9.823, 9.737, 15.436], [6.667, 3.238, 14.604], [7.894, 8.66, 15.165], [2.991, 2.87, 15.969], [2.426, 6.392, 13.92], [8.424, 5.632, 13.522], [9.9, 7.905, 16.381], [7.769, 2.482, 17.69], [1.816, 2.316, 14.598], [6.77, 5.974, 15.366], [8.756, 6.354, 15.586], [5.076, 2.668, 18.102], [4.621, 5.862, 13.87], [6.501, 4.183, 11.771], [10.318, 3.772, 13.262], [3.096, 7.278, 15.537], [3.845, 8.078, 18.365], [6.418, 4.9, 13.59], [5.289, 6.087, 17.94]]}, "run_times": ["melt and quench of 2 cells with the learned potential PET-MAD, 64 runs (167 atoms): 3,161 to 8,061 s each on 4 vCPUs (AMD EPYC).", "r²SCAN relaxation, 128 runs (167 atoms): 102 to 1,540 s each on 16 vCPUs (AMD EPYC, Intel Xeon).", "HSE06 single point, 4 runs (167 atoms): 429 to 644 s each on 16 vCPUs (AMD EPYC)."]}